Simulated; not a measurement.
{"formula": "Ag3SbS4", "space_group": "Pmn2_1", "property": "surface energy and band edges", "of": {"face": "(0 1 0)", "termination": "2 S, with 2 Ag at 0.12 Å beneath it as cut"}, "method": {"name": "r²SCAN on a slab, with HSE06 for the band edges that are marked so", "program": "dft", "known_error": "In our tests on ten faces, ionisation energies were on average 0.4 eV off in HSE06 and 0.8 in r²SCAN, and up to 1.1 and 1.7 too low (MgO), and seven faces' affinities 0.3 and 0.4 eV off on average, and up to 0.9 and 1.2; the surface energy is untested."}, "notes": ["The cut breaks 7.3 Ag–S (2.57 Å) bonds per nm², for the two new faces together.", "The slab is bare and stoichiometric. A learned potential (PET-OMat) chose its cut and starting positions, from which r²SCAN relaxed it, with its middle held. A reconstruction may have been missed.", "The values leave out spin–orbit coupling.", "The remaining notes are on the crystal's structure and ground state.", "r²SCAN puts Cu's and Ag's filled d levels too high, so such a compound's gap is typically 0.6 to 1.1 eV too narrow, and can close."], "structure": {"cell": {"a": 8.063, "b": 7.106, "c": 6.762}, "sites": [["Ag", "2a", 0, 0.1532, 0], ["Ag", "4b", 0.2424, 0.3209, 0.4792], ["Sb", "2a", 0, 0.8233, 0.4928], ["S", "2a", 0, 0.1339, 0.6206], ["S", "2a", 0, 0.8206, 0.1428], ["S", "4b", 0.2404, 0.6618, 0.6065]], "relaxed_in": "r²SCAN", "starting_structure": "a calculated one from the Open Quantum Materials Database", "slab": {"atoms": 48, "thickness_A": 21.3, "surface_cell": {"a": 6.76, "b": 8.06, "gamma": 90.0}}}, "values": {"surface_energy_J_per_m2": 0.17, "ionisation_energy_eV": 5.78, "electron_affinity_eV": 5.26, "ionisation_energy_hse06_eV": 6.21, "electron_affinity_hse06_eV": 5.02, "gap_at_face_eV": 0.52, "tensile_surface_stress_averaged_over_directions_N_per_m": 0.2, "outer_atoms_move_out_from_slab_middle_A": {"S": 0.11}}, "ground_state": {"method": "r²SCAN", "program": "dft", "energy_above_hull_meV_per_atom": 9, "magnetic_order": "none"}, "run_times": {"this_property": ["The learned potential PET-OMat, first guess at the structure, which DFT may not use (16 atoms): 11 s on 4 vCPUs (AMD EPYC).", "The learned potential PET-OMat, screening and relaxations of candidate slabs, 3 runs (at most 128 atoms): from 64 s (1 face) to 9.1 min (14 faces) on 16 vCPUs (AMD EPYC), summing to 11 min.", "r²SCAN relaxation in a fixed cell, 5 runs (cell with vacuum): from 26 s (32 atoms, 12 k-points, 5 steps) to 86 s (48 atoms, 16 k-points, 6 steps) on 16 vCPUs (AMD EPYC), summing to 4.1 min.", "r²SCAN single point, 5 runs (cell with vacuum): from 19 s (32 atoms, 20 k-points) to 44 s (48 atoms, 20 k-points) on 16 vCPUs (AMD EPYC), summing to 2.5 min.", "r²SCAN single point, 5 runs: from 33 s (16 atoms, 100 k-points) to 41 s (32 atoms, 9 k-points, cell with vacuum) on 4 vCPUs (AMD EPYC), summing to 3.0 min.", "r²SCAN single point with band energies, 2 runs (48 atoms, 20 k-points, bands at 16 k-points, cell with vacuum): 66 to 77 s each on 16 vCPUs (AMD EPYC).", "r²SCAN single point with band energies (16 atoms, 54 k-points, bands at 1 k-point): 22 s on 4 vCPUs (AMD EPYC).", "HSE06 single point with band energies (16 atoms, 54 k-points, bands at 1 k-point): 47 s on 16 vCPUs (AMD EPYC).", "HSE06 single point, 2 runs (32 atoms, cell with vacuum): 74 s (6 k-points) and 1.7 min (9 k-points) on 16 vCPUs (AMD EPYC).", "Together these used 6.7 vCPU-hours.", "These runs were for 3 cuts of its faces together."]}}